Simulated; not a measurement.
{"material": "amorphous Hf₇₇Si₂₃ oxynitride with 25% N", "nominal_atomic_percent": {"Hf": 27.72, "N": 16.0, "O": 48.0, "Si": 8.28}, "how_its_cells_were_made": "The learned potential PET-MAD-S 1.6 cooled 6 melts of about 100 atoms (starting temperature 4300 to 4500 K) at 96 to 98 K/ps, with its pressure corrected to DFT's, to 45% of their starting temperature, and then to 300 K in a few ps. VASP, in r²SCAN+rVV10 without spin, then relaxed each glass's atoms and volume at 0 K. Springs kept the hot anions from pairing. So fast a quench leaves more disorder than a real glass has, and the composition may really crystallise or unmix.", "cell": "Number 2 of 6. One cell's values scatter about the glass's.", "atoms_in_the_cell": {"Hf": 28, "N": 16, "O": 48, "Si": 8}, "structure": {"method": "A learned potential's quench, last relaxed in r²SCAN+rVV10 by our DFT code.", "cubic_cell_side_angstrom": 10.717, "positions_angstrom": {"Hf": [[10.0, 7.39, 2.6], [6.79, 8.89, 2.37], [7.05, 5.9, 0.83], [0.23, 1.81, 2.16], [5.62, 8.35, 9.36], [6.15, 1.43, 3.82], [10.62, 1.56, 8.63], [5.25, 9.14, 5.16], [10.09, 4.55, 0.11], [3.35, 5.93, 7.08], [8.93, 9.46, 0.0], [2.58, 3.09, 10.1], [9.36, 2.75, 5.69], [8.29, 1.73, 0.51], [1.92, 4.94, 2.21], [0.77, 7.54, 10.3], [4.88, 3.28, 1.76], [4.46, 3.66, 5.19], [9.06, 6.45, 8.3], [7.42, 5.58, 4.92], [10.53, 6.03, 5.42], [1.95, 8.45, 5.43], [3.46, 8.42, 1.23], [5.42, 0.51, 0.44], [8.75, 10.45, 4.62], [2.53, 10.31, 8.75], [7.4, 0.59, 8.11], [4.54, 6.52, 3.59]], "N": [[5.48, 5.33, 6.06], [0.27, 4.72, 3.53], [4.7, 1.66, 5.29], [0.76, 1.81, 6.43], [4.42, 0.95, 2.54], [8.68, 5.44, 6.51], [4.66, 7.43, 7.76], [3.54, 4.54, 0.74], [4.91, 8.4, 3.12], [9.35, 3.04, 1.81], [10.1, 1.4, 4.15], [1.21, 3.33, 0.96], [2.88, 4.01, 6.36], [6.71, 10.11, 4.1], [5.34, 6.67, 10.64], [0.31, 9.93, 5.4]], "O": [[3.46, 1.06, 7.67], [2.79, 6.94, 10.45], [7.47, 10.43, 1.11], [10.13, 7.81, 6.82], [9.72, 8.14, 9.36], [2.03, 9.16, 10.38], [8.9, 9.04, 3.16], [0.27, 10.26, 8.12], [8.46, 3.97, 4.18], [1.86, 1.1, 3.78], [9.94, 0.54, 1.13], [7.91, 7.84, 0.96], [2.33, 8.98, 7.27], [2.47, 9.78, 2.26], [2.97, 6.78, 2.36], [7.77, 1.53, 5.09], [6.35, 4.11, 0.81], [8.99, 5.52, 1.89], [1.61, 1.19, 9.74], [3.33, 9.95, 4.72], [5.88, 3.5, 3.66], [4.42, 10.06, 9.51], [3.5, 4.97, 8.94], [0.69, 7.49, 4.03], [8.94, 6.67, 4.21], [7.1, 7.01, 8.2], [6.56, 7.58, 5.64], [4.14, 2.06, 0.11], [8.9, 1.95, 7.45], [9.05, 0.46, 9.55], [1.23, 3.33, 8.47], [8.71, 10.04, 6.66], [3.55, 4.42, 3.44], [0.15, 4.2, 6.26], [6.04, 1.95, 7.58], [7.24, 9.49, 9.25], [6.49, 6.22, 2.93], [9.58, 2.87, 9.9], [0.12, 5.78, 9.29], [6.74, 1.41, 9.91], [1.59, 6.54, 6.35], [8.4, 5.46, 10.04], [5.32, 9.19, 0.8], [10.51, 8.59, 1.02], [3.73, 7.34, 5.24], [5.64, 10.31, 6.87], [6.57, 1.84, 1.75], [0.59, 6.18, 1.14]], "Si": [[9.47, 4.29, 2.92], [10.26, 9.45, 6.9], [6.0, 6.77, 7.0], [4.86, 1.1, 6.88], [1.43, 3.34, 6.83], [3.92, 5.75, 10.35], [0.74, 0.84, 5.04], [3.17, 0.13, 3.3]]}}, "density": {"method": "The volume that VASP's r²SCAN+rVV10 gave after the learned potential's quench.", "known_error": "It was 4% from the measured density (root mean square) in 45 oxide glasses and dense films.", "g_per_cm3": 8.38}, "thermal_conductivity": {"method": "Calculated by the harmonic theory of Allen and Feldman, in r²SCAN+rVV10 without spin, by our plane-wave PAW DFT code. That relaxed the cell's atoms again at its volume, to 0.003 eV/Å, and found its force constants by perturbation theory, at 500 eV and Γ. They were interpolated to 4×4×4 wavevectors, with the long-ranged forces of the Born charges. A mode's diffusivity sums its couplings to the others by the heat flux, and we gave that sum's delta function a Gaussian's standard deviation of 1.2 meV, which is four spacings of the lower half of the modes. The modes have Bose–Einstein statistics, and the structure is frozen at every temperature. Anharmonicity, the long free paths of sound waves, any electrons' heat and a film's interfaces are left out.", "known_error": "It usually reads low, and it failed its check on films. For about 55 bulk oxide glasses at room temperature, it gave a median 0.8 of the measured value, and 0.65 to 1.1 for eight in ten. About a quarter of those were measured as diffusivities, which we multiplied by our own heat capacities. For 19 oxide and nitride films the median was 0.8 too, but that range was 0.5 to 1.6, and it predicted the changes between one laboratory's films no better than assuming none. In–Zn and In–Ga–Zn oxides read 0.45 to 0.75, and no oxide of Hf or Zr could be checked. Other temperatures are nearly unchecked, and the cold values can be much lower still, as Si₃N₄'s was at 100 K.", "at_300_k_w_per_m_k": 0.767, "along_x_y_and_z_at_300_k_w_per_m_k": [0.826, 0.742, 0.734], "by_temperature_w_per_m_k": {"100 K": 0.36, "150 K": 0.501, "200 K": 0.616, "250 K": 0.703, "300 K": 0.767, "400 K": 0.851, "500 K": 0.899, "600 K": 0.929}}, "dielectric_response": {"method": "Perturbation theory in r²SCAN+rVV10 by our DFT code, on a shifted 2×2×2 mesh, with the ions' part from the harmonic modes at Γ. One soft mode can dominate that part in a cell.", "known_error": "These weren't themselves checked against measurements. In 356 oxide cells both constants were a median 2% above those of a method in VASP, whose static constant erred by about 25% against measured oxides. That one was 1.6 to 1.8 times too high for five of nine films with much La or Zr, and only 0.4 to 0.6 of the four highest measured constants, those of Nb₂O₅, SrTa₂O₆, LaLuO₃ and a bismuth borate.", "electronic_dielectric_constant": 4.67, "static_dielectric_constant": 18.8, "mean_born_charges_e": {"Hf": 4.91, "N": -2.88, "O": -2.47, "Si": 3.38}}, "run_times": ["r²SCAN+rVV10 relaxation, perturbation theory with a field and Allen–Feldman sums in our DFT code (100 atoms): 895 s on 16 vCPUs (AMD EPYC)."]}